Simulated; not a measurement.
{"formula": "La3TaO7", "space_group": "P-1", "property": "electric field gradients and quadrupole couplings", "method": {"name": "r²SCAN", "program": "dft", "known_error": "In our tests on 74 crystals, 83 quadrupole couplings of various elements lay typically 10% from the measured ones, and within 25% four times in five, though small ones can be far off."}, "notes": ["The gradients are for atoms at rest. Vzz is the tensor's principal value of largest size. A coupling is the size of eQVzz/h, for the isotope's tabulated quadrupole moment Q (Stone, IAEA, INDC(NDS)-0833, 2021). A site's number counts its element's sites in the structure's order.", "Spin–orbit coupling is left out, which can move the gradients at and beside Ta. In our tests it moved some heavy elements' by next to nothing, and Bi's in Bi₂Se₃ by over half.", "The remaining notes are on the crystal's structure and ground state.", "In a wide-gap oxide of Ti, V, Nb, Ta, Mo or W, the gap in r²SCAN is typically 0 to 15% below the measured edge of absorption, by our tests."], "caution": "Some of these results are doubtful; see the notes after them.", "values": {"sites": {"La1": {"Vzz_1e21_V_per_m2": 14.1, "asymmetry": 0.49, "Vzz_axis": "at 78° to its shortest bond (to O)", "isotope": "139La", "quadrupole_coupling_size_MHz": 70.4, "highest_NQR_line_MHz": 14.7}, "La2": {"Vzz_1e21_V_per_m2": 12.1, "asymmetry": 0.53, "Vzz_axis": "towards a neighbouring O", "isotope": "139La", "quadrupole_coupling_size_MHz": 60.3, "highest_NQR_line_MHz": 12.5}, "La3": {"Vzz_1e21_V_per_m2": -18.2, "asymmetry": 0.99, "isotope": "139La", "quadrupole_coupling_size_MHz": 90.6, "highest_NQR_line_MHz": 17.4}, "Ta1": {"Vzz_1e21_V_per_m2": -18.0, "asymmetry": 0.81, "isotope": "181Ta", "quadrupole_coupling_size_MHz": 1376, "highest_NQR_line_MHz": 274}, "Ta2": {"Vzz_1e21_V_per_m2": -18.0, "asymmetry": 0.77, "isotope": "181Ta", "quadrupole_coupling_size_MHz": 1381, "highest_NQR_line_MHz": 277}, "O1": {"Vzz_1e21_V_per_m2": -2.04, "asymmetry": 0.59, "isotope": "17O", "quadrupole_coupling_size_MHz": 1.27, "highest_NQR_line_MHz": 0.359}, "O2": {"Vzz_1e21_V_per_m2": 1.16, "asymmetry": 0.94, "isotope": "17O", "quadrupole_coupling_size_MHz": 0.721, "highest_NQR_line_MHz": 0.193}, "O3": {"Vzz_1e21_V_per_m2": 1.46, "asymmetry": 0.68, "isotope": "17O", "quadrupole_coupling_size_MHz": 0.905, "highest_NQR_line_MHz": 0.253}, "O4": {"Vzz_1e21_V_per_m2": 1.27, "asymmetry": 0.53, "isotope": "17O", "quadrupole_coupling_size_MHz": 0.784, "highest_NQR_line_MHz": 0.224}, "O5": {"Vzz_1e21_V_per_m2": 1.34, "asymmetry": 0.45, "isotope": "17O", "quadrupole_coupling_size_MHz": 0.831, "highest_NQR_line_MHz": 0.24}, "O6": {"Vzz_1e21_V_per_m2": -1.65, "asymmetry": 0.71, "isotope": "17O", "quadrupole_coupling_size_MHz": 1.02, "highest_NQR_line_MHz": 0.284}, "O7": {"Vzz_1e21_V_per_m2": -1.74, "asymmetry": 0.27, "isotope": "17O", "quadrupole_coupling_size_MHz": 1.08, "highest_NQR_line_MHz": 0.319}}}, "structure": {"cell": {"a": 6.676, "b": 6.736, "c": 7.867, "alpha": 73.07, "beta": 89.94, "gamma": 83.23}, "sites": [["La", "2i", 0.2541, 0.4673, 0.3861], ["La", "2i", 0.2564, 0.4738, 0.8802], ["La", "2i", 0.4563, 0.9923, 0.2507], ["Ta", "1a", 0, 0, 0], ["Ta", "1b", 0, 0, 0.5], ["O", "2i", 0.0602, 0.9839, 0.2545], ["O", "2i", 0.0785, 0.6875, 0.0667], ["O", "2i", 0.079, 0.6864, 0.5893], ["O", "2i", 0.2804, 0.0662, 0.9556], ["O", "2i", 0.2797, 0.068, 0.5109], ["O", "2i", 0.4377, 0.3534, 0.1622], ["O", "2i", 0.4496, 0.3666, 0.6586]], "relaxed_in": "r²SCAN", "starting_structure": "a guess, made by putting other elements into another crystal's structure, and relaxing or resizing it with learned potentials"}, "ground_state": {"method": "r²SCAN", "program": "dft", "energy_above_hull_meV_per_atom": 9, "magnetic_order": "none"}, "notes_on_the_results": {"notes": ["Where the asymmetry is near 1, Vzz's sign and axis say little.", "The remaining notes are on the crystal's structure and ground state.", "The crystal lies 9 meV per atom above another structure of this formula, one from the Materials Project in space group Cmcm."]}, "run_times": {"this_property": ["r²SCAN single point with electric field gradients (22 atoms, 120 k-points): 14 s on 16 vCPUs (AMD EPYC)."]}}